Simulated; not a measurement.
{"formula": "Ag6ZrF12", "space_group": "R-3", "property": "electric field gradients and quadrupole couplings", "method": {"name": "r²SCAN", "program": "dft", "known_error": "In our tests on 74 crystals, none a known magnet or with a U, 83 quadrupole couplings lay typically 10% from the measured ones, but small ones can be far off, and in four salts with nearly degenerate d orbitals Fe's Mössbauer splittings were mostly 1.6 to 3 times too large."}, "notes": ["The gradients are for atoms at rest. Vzz is the tensor's principal value of largest size. A coupling is the size of eQVzz/h, for the isotope's tabulated quadrupole moment Q (Stone, IAEA, INDC(NDS)-0833, 2021). A site's number counts its element's sites in the structure's order.", "The gradients are those of the magnetic state, whose order, uneven filling of the orbitals or slight distortion can give a site a gradient or an asymmetry that the structure's symmetry forbids. Where it makes a site's atoms differ, the largest is given. An NQR line leaves out the hyperfine field of that order, which would split it.", "The remaining notes are on the crystal's structure and ground state.", "Without a U, r²SCAN can turn an insulating oxide or halide with moments into a metal.", "r²SCAN can give a metal moments that are too large, or that the real one lacks, and can choose the wrong order."], "caution": "Some of these results are doubtful; see the notes after them.", "values": {"sites": {"Ag": {"Vzz_1e21_V_per_m2": 2.62, "asymmetry": 0.42}, "Zr": {"Vzz_1e21_V_per_m2": 2.29, "asymmetry": 0.0, "Vzz_axis": "along c", "isotope": "91Zr", "quadrupole_coupling_size_MHz": 9.74, "highest_NQR_line_MHz": 2.92}, "F1": {"Vzz_1e21_V_per_m2": 6.29, "asymmetry": 0.46}, "F2": {"Vzz_1e21_V_per_m2": 2.86, "asymmetry": 0.33}}}, "structure": {"cell": {"a": 10.207, "c": 9.678}, "sites": [["Ag", "18f", 0.037, 0.246, 0.6445], ["Zr", "3a", 0, 0, 0], ["F", "18f", 0.0168, 0.2308, 0.3969], ["F", "18f", 0.0473, 0.182, 0.8832]], "relaxed_in": "r²SCAN", "starting_structure": "a calculated one from the Alexandria database"}, "ground_state": {"method": "r²SCAN", "program": "dft", "energy_above_hull_meV_per_atom": 31, "magnetic_order": "ferromagnetic"}, "notes_on_the_results": {"notes": ["At Ag, F1 and F2, a coarser mesh of k-points may change the gradient by up to a quarter, or by 0.04 × 10²¹ V/m² where it is small.", "The remaining notes are on the crystal's structure and ground state.", "The ground state's Fermi level lies about 0.3 eV below a gap of about 1.7 eV, with 2 holes between them for every 19 atoms."]}, "run_times": {"this_property": ["r²SCAN single point with electric field gradients, 2 runs (19 atoms, spin-polarised): 59 s (320 k-points) and 2.5 min (800 k-points) on 16 vCPUs (AMD EPYC)."]}}